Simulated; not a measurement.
{"formula": "RuRh2In4", "space_group": "I4/mmm", "property": "Mössbauer parameters", "of": {"nucleus": "99Ru"}, "method": {"name": "r²SCAN", "program": "dft", "known_error": "In our tests its isomer shifts missed 11 measured ones by 0.06 mm/s on average, of a range of 1.9."}, "notes": ["The parameters are for atoms at rest. Velocities are for the γ ray of 89.4 keV. The coupling is eQVzz, for the excited level's tabulated quadrupole moment Q of +231 mb (Stone, IAEA, INDC(NDS)-0833, 2021).", "The isomer shift is against Ru metal, from the density at the nucleus by a straight line that is fitted to the measured shifts of 11 sites. Four of those are complex ions, which we calculated in salts of our own choice. We haven't compared this nucleus's calculated couplings with measured ones.", "Spin–orbit coupling is left out, which can move the gradients at and beside In. In our tests it moved some heavy elements' by next to nothing, and Bi's in Bi₂Se₃ by over half."], "values": {"sites": {"Ru": {"isomer_shift_mm_per_s": -0.72, "quadrupole_coupling_mm_per_s": -0.25, "Vzz_1e21_V_per_m2": -3.19, "asymmetry": 0, "Vzz_axis": "along c"}}}, "structure": {"cell": {"a": 6.289, "c": 6.514}, "sites": [["Ru", "2a", 0, 0, 0], ["Rh", "4c", 0, 0.5, 0], ["In", "8f", 0.25, 0.25, 0.25]], "relaxed_in": "r²SCAN", "starting_structure": "a calculated one from the Alexandria database"}, "ground_state": {"method": "r²SCAN", "program": "dft", "energy_above_hull_meV_per_atom": 28, "magnetic_order": "none"}, "notes_on_the_results": {"notes": ["By Löwdin's projections, Ru's d orbitals hold 7.64 electrons, and dxy + dx²−y² − (dxz + dyz)/2 − dz² is −0.24, with z along the axis of Vzz. These counts move charge from anions to cations, so they compare only between sites with like neighbours, and to about 0.03 electron. A positive imbalance makes Vzz more positive, but uneven p orbitals, which aren't counted, often outweigh it."]}, "run_times": {"this_property": ["r²SCAN single point with electric field gradients (7 atoms, 2,916 k-points): 9 s on 16 vCPUs (AMD EPYC).", "r²SCAN single point with electric field gradients (7 atoms, 1,372 k-points): 15 s on 4 vCPUs (AMD EPYC).", "r²SCAN single point (7 atoms, 9×9×9 k-mesh): 14 s on 4 vCPUs (AMD EPYC).", "Together these used 4.3 vCPU-minutes."]}}